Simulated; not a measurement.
{"material": "amorphous P₀.₉Y₀.₁O₂.₄ on GaN", "family": "amorphous insulators on GaN and silicon carbide", "design": {"channel": "GaN", "host": "P", "guest": "Y", "share": 0.1, "nitrogen": 0}, "what": "one periodic stack of amorphous P₀.₉Y₀.₁O₂.₄ and GaN(0001), with two interfaces", "formula": "Ga120Y3H18N120O86P29", "method": "Quenched from the melt with the learned potential PET-MAD, and partly relaxed in r²SCAN with the channel's inner planes held. The barriers use this stack's line-up, HSE06 edges for the channel, and dielectric-dependent PBE0 edges for the vibrating glass. The channel is two mirrored halves, whose backs are capped with hydrogen and face each other across a gap.", "check_against_measurements": {"summary": "Barriers for holes were compared with 18 photoemission values from three groups, mostly of simple oxides on GaN. A change of insulator within one group's values was 0.63 eV off, against 1.03 eV for predicting no change, but among the metal oxides alone it was hardly better than predicting no change. Barriers for electrons failed the same check (1.6 eV off, no better than no change), and oxynitrides, the interface's own dipole and the other properties are unchecked.", "properties": {"barrier for holes": {"bar": "missed, with an error in a change of 0.63 eV, where 0.5 was allowed and predicting no change gives 1.03", "least_change_taken_as_resolved": "0.65 eV"}}, "failed": {"barrier for electrons": "an error in a change of 1.63 eV, against a bar of 0.50 and 1.60 for predicting no change"}}, "known_limit": "Against 12 measured cases on GaN and SiC, ten of this method's conduction edges were within about 0.8 eV, as often high as low. MgO's was about 3 eV too low, and that of an oxide of Al and Ti 1.5 eV too high. So a change in the barrier for electrons between insulators was no better than predicting none.", "caveats": ["By our own rule, a cell is partly crystallised if its cations' strongest Bragg peak is over half a perfect crystal's. Glassy ones have 0.15 to 0.4 of it, and some lie between.", "The hybrid's gaps of these glasses can miss those of real films by about 2 eV either way. Silica's is 9.9 eV against a measured 8.9 (Afanas'ev and Stesmans, 2000), and MgO's barriers on GaN are 2.3 eV for holes and 0.1 for electrons, against a measured 1.2 and 2.8 (Supardan and colleagues, 2019)."], "quench_ps": 13.8, "partly_crystallised": false, "strongest_bragg_peak_of_the_cations": 0.228, "barriers_ev": {"electrons": 4.208, "holes": 1.678}, "r2scan_gap_at_one_k_point_ev": 0.03, "largest_force_left_ev_angstrom": 0.303, "structure_from_learned_potential": {"lattice_angstrom": [[9.567, 5.524, 0.0], [-9.567, 5.524, 0.0], [0.0, 0.0, 48.462]], "sites_fractional": [["Ga", 0.0012, 0.5006, 0.5777], ["Ga", 0.1654, 0.8309, 0.5788], ["Ga", 0.9968, 0.9996, 0.5786], ["Ga", 0.1682, 0.3335, 0.5796], ["Ga", 0.3354, 0.667, 0.5803], ["Ga", 0.3319, 0.165, 0.5774], ["Ga", 0.5013, 0.4932, 0.5795], ["Ga", 0.6696, 0.8389, 0.5786], ["Ga", 0.5015, 0.0056, 0.58], ["Ga", 0.6698, 0.33, 0.579], ["Ga", 0.835, 0.6663, 0.579], ["Ga", 0.8356, 0.1653, 0.578], ["N", 0.1705, 0.667, 0.5654], ["N", 0.3299, 0.9968, 0.5659], ["N", 0.1641, 0.1664, 0.5655], ["N", 0.3381, 0.5011, 0.5665], ["N", 0.4997, 0.8364, 0.5668], ["N", 0.5026, 0.3287, 0.5648], ["N", 0.6662, 0.6659, 0.5676], ["N", 0.8342, 0.9998, 0.5634], ["N", 0.6695, 0.1646, 0.5649], ["N", 0.8324, 0.4988, 0.5652], ["N", 0.0, 0.8339, 0.5656], ["N", 0.0029, 0.3353, 0.566], ["Ga", 0.1678, 0.667, 0.5255], ["Ga", 0.3329, 0.9992, 0.5256], ["Ga", 0.1656, 0.1666, 0.5254], ["Ga", 0.3342, 0.5005, 0.526], ["Ga", 0.4999, 0.8341, 0.5262], ["Ga", 0.5008, 0.3328, 0.5252], ["Ga", 0.6667, 0.6666, 0.5262], ["Ga", 0.8336, 0.0001, 0.5246], ["Ga", 0.667, 0.1661, 0.5253], ["Ga", 0.8327, 0.4995, 0.5254], ["Ga", 0.0001, 0.8338, 0.5255], ["Ga", 0.0004, 0.3334, 0.5256], ["N", 0.0, 0.5, 0.5122], ["N", 0.1667, 0.8333, 0.5122], ["N", 0.0, 0.0, 0.5122], ["N", 0.1667, 0.3333, 0.5122], ["N", 0.3333, 0.6667, 0.5122], ["N", 0.3333, 0.1667, 0.5122], ["N", 0.5, 0.5, 0.5122], ["N", 0.6667, 0.8333, 0.5122], ["N", 0.5, 0.0, 0.5122], ["N", 0.6667, 0.3333, 0.5122], ["N", 0.8333, 0.6667, 0.5122], ["N", 0.8333, 0.1667, 0.5122], ["Ga", 0.0, 0.5, 0.4718], ["Ga", 0.1667, 0.8333, 0.4718], ["Ga", 0.0, 0.0, 0.4718], ["Ga", 0.1667, 0.3333, 0.4718], ["Ga", 0.3333, 0.6667, 0.4718], ["Ga", 0.3333, 0.1667, 0.4718], ["Ga", 0.5, 0.5, 0.4718], ["Ga", 0.6667, 0.8333, 0.4718], ["Ga", 0.5, 0.0, 0.4718], ["Ga", 0.6667, 0.3333, 0.4718], ["Ga", 0.8333, 0.6667, 0.4718], ["Ga", 0.8333, 0.1667, 0.4718], ["N", 0.1667, 0.6667, 0.4586], ["N", 0.3333, 1.0, 0.4586], ["N", 0.1667, 0.1667, 0.4586], ["N", 0.3333, 0.5, 0.4586], ["N", 0.5, 0.8333, 0.4586], ["N", 0.5, 0.3333, 0.4586], ["N", 0.6667, 0.6667, 0.4586], ["N", 0.8333, 1.0, 0.4586], ["N", 0.6667, 0.1667, 0.4586], ["N", 0.8333, 0.5, 0.4586], ["N", 0.0, 0.8333, 0.4586], ["N", 1.0, 0.3333, 0.4586], ["Ga", 0.1667, 0.6667, 0.4182], ["Ga", 0.3333, 1.0, 0.4182], ["Ga", 0.1667, 0.1667, 0.4182], ["Ga", 0.3333, 0.5, 0.4182], ["Ga", 0.5, 0.8333, 0.4182], ["Ga", 0.5, 0.3333, 0.4182], ["Ga", 0.6667, 0.6667, 0.4182], ["Ga", 0.8333, 1.0, 0.4182], ["Ga", 0.6667, 0.1667, 0.4182], ["Ga", 0.8333, 0.5, 0.4182], ["Ga", 0.0, 0.8333, 0.4182], ["Ga", 1.0, 0.3333, 0.4182], ["N", 0.0, 0.5, 0.405], ["N", 0.1667, 0.8333, 0.405], ["N", 0.0, 0.0, 0.405], ["N", 0.1667, 0.3333, 0.405], ["N", 0.3333, 0.6667, 0.405], ["N", 0.3333, 0.1667, 0.405], ["N", 0.5, 0.5, 0.405], ["N", 0.6667, 0.8333, 0.405], ["N", 0.5, 0.0, 0.405], ["N", 0.6667, 0.3333, 0.405], ["N", 0.8333, 0.6667, 0.405], ["N", 0.8333, 0.1667, 0.405], ["Ga", 0.0, 0.5, 0.3646], ["Ga", 0.1667, 0.8333, 0.3646], ["Ga", 0.0, 0.0, 0.3646], ["Ga", 0.1667, 0.3333, 0.3646], ["Ga", 0.3333, 0.6667, 0.3646], ["Ga", 0.3333, 0.1667, 0.3646], ["Ga", 0.5, 0.5, 0.3646], ["Ga", 0.6667, 0.8333, 0.3646], ["Ga", 0.5, 0.0, 0.3646], ["Ga", 0.6667, 0.3333, 0.3646], ["Ga", 0.8333, 0.6667, 0.3646], ["Ga", 0.8333, 0.1667, 0.3646], ["N", 0.1667, 0.6667, 0.3514], ["N", 0.3333, 1.0, 0.3514], ["N", 0.1667, 0.1667, 0.3514], ["N", 0.3333, 0.5, 0.3514], ["N", 0.5, 0.8333, 0.3514], ["N", 0.5, 0.3333, 0.3514], ["N", 0.6667, 0.6667, 0.3514], ["N", 0.8333, 1.0, 0.3514], ["N", 0.6667, 0.1667, 0.3514], ["N", 0.8333, 0.5, 0.3514], ["N", 0.0, 0.8333, 0.3514], ["N", 1.0, 0.3333, 0.3514], ["H", 0.3333, 1.0, 0.3303], ["H", 0.1667, 0.1667, 0.3303], ["H", 0.3333, 0.5, 0.3303], ["H", 0.5, 0.8333, 0.3303], ["H", 0.6667, 0.6667, 0.3303], ["H", 0.6667, 0.1667, 0.3303], ["H", 0.8333, 0.5, 0.3303], ["H", 0.0, 0.8333, 0.3303], ["H", 1.0, 0.3333, 0.3303], ["Ga", 0.0018, 0.5046, 1.0], ["Ga", 0.168, 0.8326, 1.0], ["Ga", 0.0037, 0.0035, 0.9995], ["Ga", 0.1696, 0.3329, 0.0003], ["Ga", 0.3347, 0.6664, 0.9997], ["Ga", 0.331, 0.1681, 0.0005], ["Ga", 0.5018, 0.5002, 0.0008], ["Ga", 0.6697, 0.8376, 0.9996], ["Ga", 0.5046, 0.0028, 0.9988], ["Ga", 0.6609, 0.3321, 0.9996], ["Ga", 0.8351, 0.6719, 0.9999], ["Ga", 0.835, 0.168, 0.0009], ["N", 0.1688, 0.6672, 0.0138], ["N", 0.3365, 0.0007, 0.0118], ["N", 0.1662, 0.167, 0.0152], ["N", 0.3355, 0.5005, 0.0134], ["N", 0.5001, 0.834, 0.0129], ["N", 0.4972, 0.3325, 0.0144], ["N", 0.6679, 0.6712, 0.0132], ["N", 0.8368, 0.0014, 0.0137], ["N", 0.6677, 0.1704, 0.0135], ["N", 0.8306, 0.5008, 0.0122], ["N", 0.0042, 0.8366, 0.0134], ["N", 0.0019, 0.3374, 0.0122], ["Ga", 0.1674, 0.6668, 0.0536], ["Ga", 0.3341, 0.0002, 0.0528], ["Ga", 0.1664, 0.1664, 0.0541], ["Ga", 0.3337, 0.4999, 0.0534], ["Ga", 0.5, 0.8333, 0.053], ["Ga", 0.4994, 0.333, 0.0538], ["Ga", 0.667, 0.6678, 0.0533], ["Ga", 0.8343, 0.9999, 0.0535], ["Ga", 0.6664, 0.1672, 0.0534], ["Ga", 0.8325, 0.4999, 0.053], ["Ga", 0.001, 0.8345, 0.0533], ["Ga", 0.0006, 0.3339, 0.0531], ["N", 0.0, 0.5, 0.0668], ["N", 0.1667, 0.8333, 0.0668], ["N", 0.0, 0.0, 0.0668], ["N", 0.1667, 0.3333, 0.0668], ["N", 0.3333, 0.6667, 0.0668], ["N", 0.3333, 0.1667, 0.0668], ["N", 0.5, 0.5, 0.0668], ["N", 0.6667, 0.8333, 0.0668], ["N", 0.5, 0.0, 0.0668], ["N", 0.6667, 0.3333, 0.0668], ["N", 0.8333, 0.6667, 0.0668], ["N", 0.8333, 0.1667, 0.0668], ["Ga", 0.0, 0.5, 0.1072], ["Ga", 0.1667, 0.8333, 0.1072], ["Ga", 0.0, 0.0, 0.1072], ["Ga", 0.1667, 0.3333, 0.1072], ["Ga", 0.3333, 0.6667, 0.1072], ["Ga", 0.3333, 0.1667, 0.1072], ["Ga", 0.5, 0.5, 0.1072], ["Ga", 0.6667, 0.8333, 0.1072], ["Ga", 0.5, 0.0, 0.1072], ["Ga", 0.6667, 0.3333, 0.1072], ["Ga", 0.8333, 0.6667, 0.1072], ["Ga", 0.8333, 0.1667, 0.1072], ["N", 0.1667, 0.6667, 0.1204], ["N", 0.3333, 1.0, 0.1204], ["N", 0.1667, 0.1667, 0.1204], ["N", 0.3333, 0.5, 0.1204], ["N", 0.5, 0.8333, 0.1204], ["N", 0.5, 0.3333, 0.1204], ["N", 0.6667, 0.6667, 0.1204], ["N", 0.8333, 1.0, 0.1204], ["N", 0.6667, 0.1667, 0.1204], ["N", 0.8333, 0.5, 0.1204], ["N", 0.0, 0.8333, 0.1204], ["N", 1.0, 0.3333, 0.1204], ["Ga", 0.1667, 0.6667, 0.1608], ["Ga", 0.3333, 1.0, 0.1608], ["Ga", 0.1667, 0.1667, 0.1608], ["Ga", 0.3333, 0.5, 0.1608], ["Ga", 0.5, 0.8333, 0.1608], ["Ga", 0.5, 0.3333, 0.1608], ["Ga", 0.6667, 0.6667, 0.1608], ["Ga", 0.8333, 1.0, 0.1608], ["Ga", 0.6667, 0.1667, 0.1608], ["Ga", 0.8333, 0.5, 0.1608], ["Ga", 0.0, 0.8333, 0.1608], ["Ga", 1.0, 0.3333, 0.1608], ["N", 0.0, 0.5, 0.174], ["N", 0.1667, 0.8333, 0.174], ["N", 0.0, 0.0, 0.174], ["N", 0.1667, 0.3333, 0.174], ["N", 0.3333, 0.6667, 0.174], ["N", 0.3333, 0.1667, 0.174], ["N", 0.5, 0.5, 0.174], ["N", 0.6667, 0.8333, 0.174], ["N", 0.5, 0.0, 0.174], ["N", 0.6667, 0.3333, 0.174], ["N", 0.8333, 0.6667, 0.174], ["N", 0.8333, 0.1667, 0.174], ["Ga", 0.0, 0.5, 0.2144], ["Ga", 0.1667, 0.8333, 0.2144], ["Ga", 0.0, 0.0, 0.2144], ["Ga", 0.1667, 0.3333, 0.2144], ["Ga", 0.3333, 0.6667, 0.2144], ["Ga", 0.3333, 0.1667, 0.2144], ["Ga", 0.5, 0.5, 0.2144], ["Ga", 0.6667, 0.8333, 0.2144], ["Ga", 0.5, 0.0, 0.2144], ["Ga", 0.6667, 0.3333, 0.2144], ["Ga", 0.8333, 0.6667, 0.2144], ["Ga", 0.8333, 0.1667, 0.2144], ["N", 0.1667, 0.6667, 0.2276], ["N", 0.3333, 1.0, 0.2276], ["N", 0.1667, 0.1667, 0.2276], ["N", 0.3333, 0.5, 0.2276], ["N", 0.5, 0.8333, 0.2276], ["N", 0.5, 0.3333, 0.2276], ["N", 0.6667, 0.6667, 0.2276], ["N", 0.8333, 1.0, 0.2276], ["N", 0.6667, 0.1667, 0.2276], ["N", 0.8333, 0.5, 0.2276], ["N", 0.0, 0.8333, 0.2276], ["N", 1.0, 0.3333, 0.2276], ["H", 0.3333, 1.0, 0.2486], ["H", 0.1667, 0.1667, 0.2486], ["H", 0.3333, 0.5, 0.2486], ["H", 0.5, 0.8333, 0.2486], ["H", 0.6667, 0.6667, 0.2486], ["H", 0.6667, 0.1667, 0.2486], ["H", 0.8333, 0.5, 0.2486], ["H", 0.0, 0.8333, 0.2486], ["H", 1.0, 0.3333, 0.2486], ["O", 0.1737, 0.3038, 0.9635], ["P", 0.3337, 0.6561, 0.9316], ["O", 0.7848, 0.2423, 0.7968], ["O", 0.5185, 0.6574, 0.6456], ["O", 0.9555, 0.1412, 0.7411], ["O", 0.0183, 0.3498, 0.8239], ["O", 0.1208, 0.374, 0.7645], ["O", 0.8593, 0.734, 0.9643], ["O", 0.1824, 0.652, 0.9247], ["O", 0.1218, 0.9409, 0.7926], ["O", 0.7554, 0.3013, 0.8471], ["O", 0.1794, 0.1805, 0.9207], ["Y", 0.561, 0.1736, 0.8193], ["P", 0.1713, 0.4144, 0.8382], ["O", 0.7396, 0.5225, 0.9359], ["O", 0.1563, 0.1615, 0.7694], ["O", 0.2967, 0.1626, 0.9636], ["O", 0.7016, 0.0231, 0.9202], ["P", 0.4186, 0.3096, 0.6322], ["P", 0.6737, 0.3075, 0.8721], ["O", 0.7912, 0.929, 0.8319], ["P", 0.3885, 0.6695, 0.6465], ["O", 0.1496, 0.8347, 0.7089], ["Y", 0.6426, 0.8312, 0.6785], ["O", 0.6799, 0.8797, 0.9624], ["O", 0.9245, 0.3927, 0.667], ["P", 0.4013, 0.8902, 0.7688], ["P", 0.8829, 0.2163, 0.8133], ["P", 0.2027, 0.3663, 0.6479], ["O", 0.2663, 0.8197, 0.7862], ["O", 0.3113, 0.1907, 0.6142], ["O", 0.3549, 0.8821, 0.7376], ["P", 0.9498, 0.0136, 0.7234], ["O", 0.5253, 0.7559, 0.7217], ["O", 0.7818, 0.5036, 0.6838], ["O", 0.0457, 0.6936, 0.7527], ["O", 0.796, 0.0734, 0.8731], ["O", 0.1522, 0.3372, 0.8649], ["O", 0.867, 0.6572, 0.6166], ["P", 0.0221, 0.6992, 0.7235], ["O", 0.6901, 0.2085, 0.8959], ["O", 0.4237, 0.5418, 0.7558], ["O", 0.7645, 0.7195, 0.6735], ["O", 0.983, 0.6891, 0.9258], ["P", 0.8402, 0.0125, 0.627], ["O", 0.724, 0.4479, 0.884], ["O", 0.3169, 0.5284, 0.9169], ["O", 0.1304, 0.8011, 0.6168], ["O", 0.0835, 0.2614, 0.6629], ["O", 0.4931, 0.5367, 0.8054], ["P", 0.5844, 0.4184, 0.9453], ["P", 0.1198, 0.0066, 0.7656], ["O", 0.2477, 0.3503, 0.8176], ["P", 0.4053, 0.3929, 0.8239], ["O", 0.26, 0.5229, 0.6579], ["O", 0.0039, 0.6549, 0.658], ["P", 0.0492, 0.2238, 0.7664], ["P", 0.2868, 0.9599, 0.7211], ["O", 0.6055, 0.3129, 0.9629], ["O", 0.697, 0.3071, 0.6159], ["O", 0.4891, 0.3601, 0.9214], ["O", 0.3399, 0.3464, 0.654], ["P", 0.5933, 0.1839, 0.6348], ["O", 0.0143, 0.5771, 0.7051], ["P", 0.0858, 0.6698, 0.9448], ["P", 0.5492, 0.5461, 0.7753], ["O", 0.5157, 0.4403, 0.6155], ["P", 0.7951, 0.1549, 0.8999], ["P", 0.9271, 0.5159, 0.6772], ["O", 0.1997, 0.3762, 0.6162], ["P", 0.2079, 0.8749, 0.8119], ["O", 0.2446, 0.5661, 0.8361], ["O", 0.0016, 0.5394, 0.9627], ["O", 0.824, 0.0004, 0.6576], ["O", 0.3148, 0.624, 0.9633], ["O", 0.6457, 0.1372, 0.6575], ["O", 0.4491, 0.7773, 0.7694], ["O", 0.5429, 0.5058, 0.9641], ["O", 0.5087, 0.0307, 0.7775], ["O", 0.3781, 0.0639, 0.7017], ["O", 0.3391, 0.6905, 0.6178], ["P", 0.8389, 0.6868, 0.9337], ["O", 0.4489, 0.7931, 0.9238], ["O", 0.6122, 0.4626, 0.7687], ["O", 0.3319, 0.0014, 0.8228], ["O", 0.6098, 0.0129, 0.8363], ["O", 0.8932, 0.7102, 0.7148], ["O", 0.8079, 0.1444, 0.9637], ["O", 0.6989, 0.8915, 0.6148], ["O", 0.9343, 0.2518, 0.9099], ["O", 0.4376, 0.2889, 0.8117], ["O", 0.1682, 0.802, 0.9624], ["P", 0.5102, 0.7051, 0.75], ["O", 0.4364, 0.4331, 0.8535], ["O", 0.1, 0.759, 0.827], ["O", 0.0344, 0.0399, 0.9623], ["O", 0.5029, 0.2543, 0.6481], ["O", 0.4128, 0.7817, 0.6671], ["O", 0.5465, 0.0106, 0.9615], ["O", 0.6279, 0.5631, 0.7139], ["O", 0.0736, 0.0563, 0.7064], ["O", 0.9762, 0.9306, 0.7515], ["O", 0.011, 0.5368, 0.615], ["P", 0.0028, 0.663, 0.6256], ["O", 0.8045, 0.7632, 0.914], ["Y", 0.3201, 0.3643, 0.8945], ["P", 0.7509, 0.6223, 0.6961], ["P", 0.6803, 0.0114, 0.9519], ["O", 0.6364, 0.7147, 0.7681], ["O", 0.8016, 0.9256, 0.7153], ["O", 0.9532, 0.1509, 0.7923], ["O", 0.5208, 0.2223, 0.8633], ["P", 0.1693, 0.1703, 0.9513], ["O", 0.8611, 0.1521, 0.615], ["P", 0.7521, 0.0306, 0.8414], ["O", 0.9621, 0.9927, 0.6159], ["O", 0.4886, 0.0663, 0.6148], ["O", 0.2409, 0.0193, 0.7471]]}, "structure_after_r2scan": {"lattice_angstrom": [[9.567, 5.524, 0.0], [-9.567, 5.524, 0.0], [0.0, 0.0, 48.462]], "sites_fractional": [["Ga", 0.0003, 0.499, 0.5775], ["Ga", 0.1643, 0.83, 0.5789], ["Ga", 0.9943, 0.9988, 0.5794], ["Ga", 0.1665, 0.3326, 0.5793], ["Ga", 0.3351, 0.6666, 0.5798], ["Ga", 0.3292, 0.1638, 0.5769], ["Ga", 0.4993, 0.4916, 0.5791], ["Ga", 0.6672, 0.8364, 0.5782], ["Ga", 0.5007, 0.0053, 0.5798], ["Ga", 0.6691, 0.3298, 0.5785], ["Ga", 0.834, 0.6651, 0.579], ["Ga", 0.8334, 0.1632, 0.5779], ["N", 0.1695, 0.6662, 0.5654], ["N", 0.3291, 0.9961, 0.5661], ["N", 0.1615, 0.165, 0.5656], ["N", 0.3361, 0.4996, 0.5665], ["N", 0.4987, 0.8363, 0.5666], ["N", 0.501, 0.3276, 0.5648], ["N", 0.665, 0.6638, 0.5675], ["N", 0.8327, 0.9984, 0.5636], ["N", 0.6682, 0.1644, 0.565], ["N", 0.832, 0.4982, 0.5652], ["N", 0.9991, 0.834, 0.566], ["N", 0.0007, 0.3331, 0.5661], ["Ga", 0.1677, 0.667, 0.5254], ["Ga", 0.3328, 0.999, 0.5255], ["Ga", 0.1649, 0.1662, 0.5255], ["Ga", 0.3338, 0.5002, 0.5259], ["Ga", 0.4997, 0.8343, 0.526], ["Ga", 0.5007, 0.3327, 0.525], ["Ga", 0.6666, 0.6664, 0.5261], ["Ga", 0.8337, 0.0001, 0.5247], ["Ga", 0.6668, 0.1661, 0.5253], ["Ga", 0.8328, 0.4996, 0.5252], ["Ga", 1.0, 0.8341, 0.5257], ["Ga", 0.0, 0.3331, 0.5255], ["N", 0.0, 0.5, 0.5122], ["N", 0.1667, 0.8333, 0.5122], ["N", 0.0, 0.0, 0.5122], ["N", 0.1667, 0.3333, 0.5122], ["N", 0.3333, 0.6667, 0.5122], ["N", 0.3333, 0.1667, 0.5122], ["N", 0.5, 0.5, 0.5122], ["N", 0.6667, 0.8333, 0.5122], ["N", 0.5, 0.0, 0.5122], ["N", 0.6667, 0.3333, 0.5122], ["N", 0.8333, 0.6667, 0.5122], ["N", 0.8333, 0.1667, 0.5122], ["Ga", 0.0, 0.5, 0.4718], ["Ga", 0.1667, 0.8333, 0.4718], ["Ga", 0.0, 0.0, 0.4718], ["Ga", 0.1667, 0.3333, 0.4718], ["Ga", 0.3333, 0.6667, 0.4718], ["Ga", 0.3333, 0.1667, 0.4718], ["Ga", 0.5, 0.5, 0.4718], ["Ga", 0.6667, 0.8333, 0.4718], ["Ga", 0.5, 0.0, 0.4718], ["Ga", 0.6667, 0.3333, 0.4718], ["Ga", 0.8333, 0.6667, 0.4718], ["Ga", 0.8333, 0.1667, 0.4718], ["N", 0.1667, 0.6667, 0.4586], ["N", 0.3333, 1.0, 0.4586], ["N", 0.1667, 0.1667, 0.4586], ["N", 0.3333, 0.5, 0.4586], ["N", 0.5, 0.8333, 0.4586], ["N", 0.5, 0.3333, 0.4586], ["N", 0.6667, 0.6667, 0.4586], ["N", 0.8333, 1.0, 0.4586], ["N", 0.6667, 0.1667, 0.4586], ["N", 0.8333, 0.5, 0.4586], ["N", 0.0, 0.8333, 0.4586], ["N", 1.0, 0.3333, 0.4586], ["Ga", 0.1667, 0.6667, 0.4182], ["Ga", 0.3333, 1.0, 0.4182], ["Ga", 0.1667, 0.1667, 0.4182], ["Ga", 0.3333, 0.5, 0.4182], ["Ga", 0.5, 0.8333, 0.4182], ["Ga", 0.5, 0.3333, 0.4182], ["Ga", 0.6667, 0.6667, 0.4182], ["Ga", 0.8333, 1.0, 0.4182], ["Ga", 0.6667, 0.1667, 0.4182], ["Ga", 0.8333, 0.5, 0.4182], ["Ga", 0.0, 0.8333, 0.4182], ["Ga", 1.0, 0.3333, 0.4182], ["N", 0.0, 0.5, 0.405], ["N", 0.1667, 0.8333, 0.405], ["N", 0.0, 0.0, 0.405], ["N", 0.1667, 0.3333, 0.405], ["N", 0.3333, 0.6667, 0.405], ["N", 0.3333, 0.1667, 0.405], ["N", 0.5, 0.5, 0.405], ["N", 0.6667, 0.8333, 0.405], ["N", 0.5, 0.0, 0.405], ["N", 0.6667, 0.3333, 0.405], ["N", 0.8333, 0.6667, 0.405], ["N", 0.8333, 0.1667, 0.405], ["Ga", 0.0, 0.5, 0.3646], ["Ga", 0.1667, 0.8333, 0.3646], ["Ga", 0.0, 0.0, 0.3646], ["Ga", 0.1667, 0.3333, 0.3646], ["Ga", 0.3333, 0.6667, 0.3646], ["Ga", 0.3333, 0.1667, 0.3646], ["Ga", 0.5, 0.5, 0.3646], ["Ga", 0.6667, 0.8333, 0.3646], ["Ga", 0.5, 0.0, 0.3646], ["Ga", 0.6667, 0.3333, 0.3646], ["Ga", 0.8333, 0.6667, 0.3646], ["Ga", 0.8333, 0.1667, 0.3646], ["N", 0.1667, 0.6667, 0.3514], ["N", 0.3333, 1.0, 0.3514], ["N", 0.1667, 0.1667, 0.3514], ["N", 0.3333, 0.5, 0.3514], ["N", 0.5, 0.8333, 0.3514], ["N", 0.5, 0.3333, 0.3514], ["N", 0.6667, 0.6667, 0.3514], ["N", 0.8333, 1.0, 0.3514], ["N", 0.6667, 0.1667, 0.3514], ["N", 0.8333, 0.5, 0.3514], ["N", 0.0, 0.8333, 0.3514], ["N", 1.0, 0.3333, 0.3514], ["H", 0.3333, 1.0, 0.3303], ["H", 0.1667, 0.1667, 0.3303], ["H", 0.3333, 0.5, 0.3303], ["H", 0.5, 0.8333, 0.3303], ["H", 0.6667, 0.6667, 0.3303], ["H", 0.6667, 0.1667, 0.3303], ["H", 0.8333, 0.5, 0.3303], ["H", 0.0, 0.8333, 0.3303], ["H", 1.0, 0.3333, 0.3303], ["Ga", 0.0013, 0.5042, 0.0004], ["Ga", 0.1685, 0.8321, 0.0002], ["Ga", 0.0041, 0.0031, 0.9998], ["Ga", 0.1693, 0.3322, 0.0005], ["Ga", 0.335, 0.6658, 0.0001], ["Ga", 0.331, 0.1676, 0.0008], ["Ga", 0.5025, 0.4999, 0.0009], ["Ga", 0.6697, 0.8368, 0.9999], ["Ga", 0.5046, 0.0018, 0.9991], ["Ga", 0.6617, 0.3324, 0.9999], ["Ga", 0.8359, 0.6724, 0.0007], ["Ga", 0.8352, 0.1678, 0.0012], ["N", 0.1694, 0.6668, 0.0138], ["N", 0.3367, 0.0003, 0.0117], ["N", 0.1665, 0.1669, 0.0152], ["N", 0.3358, 0.5, 0.0131], ["N", 0.5006, 0.8336, 0.0129], ["N", 0.4978, 0.3322, 0.0143], ["N", 0.6681, 0.6706, 0.0132], ["N", 0.8371, 0.0011, 0.0136], ["N", 0.6678, 0.17, 0.0134], ["N", 0.8311, 0.501, 0.0123], ["N", 0.0053, 0.8369, 0.0134], ["N", 0.002, 0.337, 0.0122], ["Ga", 0.1674, 0.6669, 0.0537], ["Ga", 0.3341, 0.0001, 0.0529], ["Ga", 0.1664, 0.1664, 0.0542], ["Ga", 0.3337, 0.4998, 0.0534], ["Ga", 0.5, 0.8334, 0.0532], ["Ga", 0.4994, 0.333, 0.0539], ["Ga", 0.6668, 0.6677, 0.0535], ["Ga", 0.8343, 0.9998, 0.0536], ["Ga", 0.6664, 0.1672, 0.0535], ["Ga", 0.8325, 0.4999, 0.0532], ["Ga", 0.0012, 0.8346, 0.0535], ["Ga", 0.0005, 0.3339, 0.0532], ["N", 0.0, 0.5, 0.0668], ["N", 0.1667, 0.8333, 0.0668], ["N", 0.0, 0.0, 0.0668], ["N", 0.1667, 0.3333, 0.0668], ["N", 0.3333, 0.6667, 0.0668], ["N", 0.3333, 0.1667, 0.0668], ["N", 0.5, 0.5, 0.0668], ["N", 0.6667, 0.8333, 0.0668], ["N", 0.5, 0.0, 0.0668], ["N", 0.6667, 0.3333, 0.0668], ["N", 0.8333, 0.6667, 0.0668], ["N", 0.8333, 0.1667, 0.0668], ["Ga", 0.0, 0.5, 0.1072], ["Ga", 0.1667, 0.8333, 0.1072], ["Ga", 0.0, 0.0, 0.1072], ["Ga", 0.1667, 0.3333, 0.1072], ["Ga", 0.3333, 0.6667, 0.1072], ["Ga", 0.3333, 0.1667, 0.1072], ["Ga", 0.5, 0.5, 0.1072], ["Ga", 0.6667, 0.8333, 0.1072], ["Ga", 0.5, 0.0, 0.1072], ["Ga", 0.6667, 0.3333, 0.1072], ["Ga", 0.8333, 0.6667, 0.1072], ["Ga", 0.8333, 0.1667, 0.1072], ["N", 0.1667, 0.6667, 0.1204], ["N", 0.3333, 1.0, 0.1204], ["N", 0.1667, 0.1667, 0.1204], ["N", 0.3333, 0.5, 0.1204], ["N", 0.5, 0.8333, 0.1204], ["N", 0.5, 0.3333, 0.1204], ["N", 0.6667, 0.6667, 0.1204], ["N", 0.8333, 1.0, 0.1204], ["N", 0.6667, 0.1667, 0.1204], ["N", 0.8333, 0.5, 0.1204], ["N", 0.0, 0.8333, 0.1204], ["N", 1.0, 0.3333, 0.1204], ["Ga", 0.1667, 0.6667, 0.1608], ["Ga", 0.3333, 1.0, 0.1608], ["Ga", 0.1667, 0.1667, 0.1608], ["Ga", 0.3333, 0.5, 0.1608], ["Ga", 0.5, 0.8333, 0.1608], ["Ga", 0.5, 0.3333, 0.1608], ["Ga", 0.6667, 0.6667, 0.1608], ["Ga", 0.8333, 1.0, 0.1608], ["Ga", 0.6667, 0.1667, 0.1608], ["Ga", 0.8333, 0.5, 0.1608], ["Ga", 0.0, 0.8333, 0.1608], ["Ga", 1.0, 0.3333, 0.1608], ["N", 0.0, 0.5, 0.174], ["N", 0.1667, 0.8333, 0.174], ["N", 0.0, 0.0, 0.174], ["N", 0.1667, 0.3333, 0.174], ["N", 0.3333, 0.6667, 0.174], ["N", 0.3333, 0.1667, 0.174], ["N", 0.5, 0.5, 0.174], ["N", 0.6667, 0.8333, 0.174], ["N", 0.5, 0.0, 0.174], ["N", 0.6667, 0.3333, 0.174], ["N", 0.8333, 0.6667, 0.174], ["N", 0.8333, 0.1667, 0.174], ["Ga", 0.0, 0.5, 0.2144], ["Ga", 0.1667, 0.8333, 0.2144], ["Ga", 0.0, 0.0, 0.2144], ["Ga", 0.1667, 0.3333, 0.2144], ["Ga", 0.3333, 0.6667, 0.2144], ["Ga", 0.3333, 0.1667, 0.2144], ["Ga", 0.5, 0.5, 0.2144], ["Ga", 0.6667, 0.8333, 0.2144], ["Ga", 0.5, 0.0, 0.2144], ["Ga", 0.6667, 0.3333, 0.2144], ["Ga", 0.8333, 0.6667, 0.2144], ["Ga", 0.8333, 0.1667, 0.2144], ["N", 0.1667, 0.6667, 0.2276], ["N", 0.3333, 1.0, 0.2276], ["N", 0.1667, 0.1667, 0.2276], ["N", 0.3333, 0.5, 0.2276], ["N", 0.5, 0.8333, 0.2276], ["N", 0.5, 0.3333, 0.2276], ["N", 0.6667, 0.6667, 0.2276], ["N", 0.8333, 1.0, 0.2276], ["N", 0.6667, 0.1667, 0.2276], ["N", 0.8333, 0.5, 0.2276], ["N", 0.0, 0.8333, 0.2276], ["N", 1.0, 0.3333, 0.2276], ["H", 0.3333, 1.0, 0.2486], ["H", 0.1667, 0.1667, 0.2486], ["H", 0.3333, 0.5, 0.2486], ["H", 0.5, 0.8333, 0.2486], ["H", 0.6667, 0.6667, 0.2486], ["H", 0.6667, 0.1667, 0.2486], ["H", 0.8333, 0.5, 0.2486], ["H", 0.0, 0.8333, 0.2486], ["H", 1.0, 0.3333, 0.2486], ["O", 0.1721, 0.3028, 0.9634], ["P", 0.3304, 0.6525, 0.9312], ["O", 0.7677, 0.2294, 0.7989], ["O", 0.5167, 0.6456, 0.6474], ["O", 0.9512, 0.1426, 0.7417], ["O", 0.0005, 0.3295, 0.8267], ["O", 0.1104, 0.37, 0.7676], ["O", 0.8608, 0.7316, 0.9647], ["O", 0.1805, 0.6471, 0.9247], ["O", 0.0983, 0.9295, 0.794], ["O", 0.7266, 0.2932, 0.8483], ["O", 0.1798, 0.1801, 0.9208], ["Y", 0.5345, 0.1546, 0.8186], ["P", 0.1566, 0.398, 0.8397], ["O", 0.7376, 0.528, 0.9342], ["O", 0.1446, 0.1559, 0.7712], ["O", 0.2998, 0.166, 0.9636], ["O", 0.6992, 0.0193, 0.9204], ["P", 0.4067, 0.304, 0.6321], ["P", 0.6346, 0.2801, 0.873], ["O", 0.7638, 0.909, 0.8352], ["P", 0.3911, 0.6654, 0.6465], ["O", 0.1229, 0.8251, 0.7116], ["Y", 0.6387, 0.8138, 0.6807], ["O", 0.678, 0.8756, 0.9622], ["O", 0.9026, 0.3826, 0.667], ["P", 0.3702, 0.8664, 0.7712], ["P", 0.8672, 0.2006, 0.8141], ["P", 0.1936, 0.3637, 0.6482], ["O", 0.2368, 0.8022, 0.789], ["O", 0.3037, 0.1839, 0.6139], ["O", 0.3253, 0.8615, 0.7402], ["P", 0.9421, 0.0122, 0.7242], ["O", 0.5107, 0.765, 0.724], ["O", 0.771, 0.5082, 0.682], ["O", 0.0239, 0.6698, 0.7542], ["O", 0.7938, 0.0787, 0.8735], ["O", 0.1461, 0.3236, 0.8663], ["O", 0.8665, 0.6544, 0.6167], ["P", 0.0005, 0.683, 0.7254], ["O", 0.6529, 0.1798, 0.8951], ["O", 0.4174, 0.5349, 0.7541], ["O", 0.8125, 0.7526, 0.671], ["O", 0.9839, 0.6883, 0.9257], ["P", 0.826, 0.0053, 0.6274], ["O", 0.688, 0.4239, 0.8844], ["O", 0.3177, 0.525, 0.917], ["O", 0.1303, 0.7971, 0.6172], ["O", 0.0747, 0.2667, 0.6646], ["O", 0.478, 0.5287, 0.8046], ["P", 0.5871, 0.4215, 0.9453], ["P", 0.1052, 0.0004, 0.767], ["O", 0.2347, 0.3416, 0.8182], ["P", 0.3945, 0.3863, 0.8232], ["O", 0.2563, 0.5217, 0.6574], ["O", 0.002, 0.6486, 0.6581], ["P", 0.0393, 0.2195, 0.7678], ["P", 0.2656, 0.9451, 0.7232], ["O", 0.6143, 0.3201, 0.9626], ["O", 0.6887, 0.3115, 0.616], ["O", 0.4906, 0.358, 0.9214], ["O", 0.3244, 0.3353, 0.6541], ["P", 0.5877, 0.1875, 0.6347], ["O", 0.9962, 0.5678, 0.7053], ["P", 0.0851, 0.6682, 0.945], ["P", 0.5415, 0.5467, 0.7749], ["O", 0.5002, 0.4361, 0.6156], ["P", 0.7772, 0.1515, 0.9002], ["P", 0.9143, 0.5107, 0.6767], ["O", 0.1834, 0.3652, 0.6166], ["P", 0.1818, 0.8649, 0.8139], ["O", 0.2227, 0.5503, 0.8382], ["O", 0.0019, 0.5379, 0.9627], ["O", 0.8052, 0.9943, 0.6579], ["O", 0.3242, 0.6338, 0.9629], ["O", 0.6419, 0.1452, 0.6581], ["O", 0.4095, 0.7474, 0.7713], ["O", 0.5404, 0.5046, 0.9637], ["O", 0.4834, 0.0049, 0.7798], ["O", 0.3598, 0.0466, 0.7038], ["O", 0.349, 0.687, 0.6174], ["P", 0.8424, 0.6917, 0.9339], ["O", 0.4446, 0.7877, 0.9211], ["O", 0.6147, 0.4735, 0.7678], ["O", 0.3088, 0.9926, 0.8237], ["O", 0.5963, 0.0098, 0.8392], ["O", 0.8655, 0.6881, 0.7184], ["O", 0.8079, 0.1409, 0.9638], ["O", 0.6909, 0.8789, 0.6148], ["O", 0.9077, 0.2677, 0.9099], ["O", 0.426, 0.2827, 0.8102], ["O", 0.1691, 0.8005, 0.9623], ["P", 0.4913, 0.7004, 0.751], ["O", 0.4295, 0.4263, 0.8526], ["O", 0.0756, 0.7541, 0.8303], ["O", 0.0371, 0.0383, 0.9623], ["O", 0.4931, 0.2518, 0.6482], ["O", 0.4166, 0.7797, 0.6666], ["O", 0.5453, 0.0064, 0.9614], ["O", 0.6188, 0.6043, 0.7029], ["O", 0.0653, 0.0538, 0.7073], ["O", 0.9638, 0.9267, 0.7522], ["O", 0.0094, 0.5328, 0.6151], ["P", 0.0019, 0.6593, 0.6256], ["O", 0.813, 0.7732, 0.9146], ["Y", 0.3216, 0.3578, 0.8947], ["P", 0.7589, 0.6407, 0.6922], ["P", 0.6801, 0.0085, 0.9525], ["O", 0.6191, 0.7162, 0.7695], ["O", 0.7932, 0.9248, 0.7168], ["O", 0.9371, 0.1398, 0.7928], ["O", 0.4843, 0.1978, 0.8637], ["P", 0.1705, 0.1703, 0.9516], ["O", 0.8395, 0.142, 0.6153], ["P", 0.7373, 0.0219, 0.843], ["O", 0.9551, 0.9959, 0.6168], ["O", 0.4887, 0.0654, 0.6153], ["O", 0.2275, 0.011, 0.7495]]}, "definitions": "The barrier for holes is the channel's valence edge less the insulator's, and that for electrons is the insulator's conduction edge less the channel's. By our own rule, the glass's valence edge passes over one filled level for every 20 anions, which in oxides usually puts it 0.2 to 0.7 eV under the highest, and with nitrogen can put it further. Its conduction edge passes over up to as many empty levels that are spread over fewer than ten atoms.", "run_times": ["r²SCAN and HSE06 on the channel's crystal (4 atoms): 11 s on 16 vCPUs (Intel Xeon).", "melt, quench and vibrations of the glass with PET-MAD, 6 runs (109 atoms): 833 to 933 s each on 4 vCPUs (Intel Xeon).", "r²SCAN relaxation of the glass in the DFT code, 6 runs (109 atoms): 561 to 1,799 s each on 16 vCPUs (AMD EPYC, Intel Xeon).", "levels of the glass in the DFT code, once with HSE06 and twice with dielectric-dependent PBE0, 6 runs (109 atoms): 258 to 382 s each on 16 vCPUs (AMD EPYC, Intel Xeon).", "melt and quench of the insulator on the channel with PET-MAD, 10 runs (286 atoms): 1,004 to 1,960 s each on 16 vCPUs (AMD EPYC, Intel Xeon).", "r²SCAN relaxation of the stack in the DFT code, 10 runs (376 atoms): 551 to 1,233 s each on 16 vCPUs (AMD EPYC, Intel Xeon)."]}